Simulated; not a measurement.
{"property": "capture of carriers at a defect's level", "host": "wurtzite AlN", "formula": "AlN", "space_group": "P6_3mc", "defect": "K on a site of Al", "symbol": "K_Al", "level": "(0/-1)", "series": ["Capture at the levels of K_Al in wurtzite AlN", "Capture at the (0/-1) level of K_Al in wurtzite AlN, alone and with a neighbouring defect", "Capture at the (0/-1) level of defects on a site of Al in wurtzite AlN", "Capture at the (0/-1) level of K on a cation's site, in several hosts"], "method": "Every value is calculated by DFT, and not measured, in our plane-wave PAW DFT code. Each is under its method's name: the screened hybrid HSE06; DD-r²SCAN, which is r²SCAN with a share of 1/ε∞ = 0.236 of unscreened exact exchange; the middle-range hybrid HISS; or plain r²SCAN, whose gap is too narrow. The cell has 160 sites, on r²SCAN's lattice, with one mean-value k-point and smooth cutoffs centred on 480 eV (HSE06 and HISS) and 510 eV (DD-r²SCAN and r²SCAN). Each charge's start came from a search of many sites, shapes and spins in r²SCAN and HSE06. HSE06 relaxed those starts. To find two states that a downhill path joins, one charge's structure is then given the other charge and relaxed. Each method relaxed both states at those spins, and followed each along the line through the minima, with closed shells kept unpolarised. Lower electronic states were searched for at both minima's structures, and not at the other points. The points take a looser SCF tolerance than the default, which moved a test's energy by under 0.2 meV. Where the carrier leaves its orbital on the defect, the difference of the two curves is extended as a straight line. Levels have Kumagai and Oba's correction (Phys. Rev. B 89, 195205), and count from that method's own band edges. The ions beyond the cell are added, as a second vibration that a point charge displaces, to the relaxation energies, Huang–Rhys factors, light, barriers and cross-sections. Cross-sections follow Alkauskas, Yan and Van de Walle (Phys. Rev. B 90, 075202), on each method's anharmonic curves. All take HSE06's electron–phonon coupling with the bands within 26 meV of the edge, uncorrected for the cell's charge, and a point charge's Sommerfeld factor at HSE06's harmonic mean mass. That analysis is by our own code. There is no spin–orbit coupling, dispersion term, vibrational entropy or narrowing of the gap by vibrations.", "lab_check": {"result": "This kind missed most of the marks that were set before it was compared with measurements. Only its levels passed. The figures are HSE06's, mostly for Si, Ge and GaN, and no gate oxide or silicon nitride was checked.", "levels": "Passed in HSE06 and DD-r²SCAN, and missed in the other two. 55 of 57 were found, and missed by 0.13 eV on average (10% of the gap), and by up to 0.67. DD-r²SCAN's missed by 0.13, HISS's by 0.18 and r²SCAN's by 0.28. Differences within a host missed by 0.14 eV, which is 90% of their mean size, though those over 0.2 eV had the right sign in 93% of pairs. The only three in oxides (Ga₂O₃ and ZnO) were all about 0.4 eV too shallow (34 to 71% of their depth). HSE06's gaps of GaN and AlN are 8% too narrow, and the other hybrids' 5 to 16% too wide. Oxides' gaps may be further off.", "relaxation_energies": "Missed. 20 were too large by 0.17 eV on average (53% of the measured mean), as an offset and not a factor, and the other hybrids' were larger still. In GaN about 0.07 eV of that comes from how the measured ones are defined. Changes within a host were good to 28%, and those over 0.1 eV had the right sign in 96% of pairs. Ten phonon energies were 37% too low, largely as they leave out the ions beyond the cell.", "light": "Missed. All 16 energies were too low, by 0.45 eV on average (17%; DD-r²SCAN's missed by 12% and HISS's by 11%) and by up to 1.3 in ZnO, though changes over 0.2 eV within a host all had the right sign. Ten widths in GaN were within 11% on average, but their order was unreliable.", "cross_sections": "Missed badly. 30 of 44 got a value. The 16 that release under three times their relaxation energy were off by a median factor of 10, and by up to 10⁵. The other 14 were off by a median factor of about 6,000, and by up to 10¹⁰ or more, nearly all too low, as were all 7 at attractive centres.", "barriers": "Missed. The cross-sections' own had a value for only 11, which missed by 0.02 eV on average, or as much as their size. Of the 16 classical barriers on the curves, 8 were under 0.1 eV, and the rest were 0.12 to 2.3 eV. So a high barrier or a small cross-section here doesn't show that the real capture is slow."}, "known_error": "A random sample, of 69 levels of 25 defects, was repeated in HSE06 in a cell about twice as large, at one k-point. In gaps over 2 eV the levels moved by 0.3% of the gap on average, the relaxation energies by 1.5% of their mean and the barriers by 5% of theirs. In narrower gaps those were 1.3%, 7% and 27%, the last mostly in a few cases. Cross-sections typically moved under twofold, but at worst by over 10⁵ (in Ge). By the later, fuller set of those repeats, about one in nine distances between the minima, and one in seven Huang–Rhys factors, moved by 10% or more. Searching 26 crossings in all coordinates changed their barriers by about 20% of their mean, and lowered 5 by over 0.1 eV. In a small cell, VASP's HSE06 repeated 172 sums of the two relaxation energies to 0.3% of their mean in the wider gaps, and to 0.5% in the narrower. In one more it ended in another electronic state, and was 55% higher. A barrier that rests on an extended curve is rough. Searching 47 defects again, with three times the random moves, found a state that was over 0.1 eV lower at 5 of their 154 stable charges (3%), all in oxides.", "definitions": "Q is the mass-weighted distance along the straight line from the higher charge's minimum (x = 0) to the lower's (x = 1). A charge's relaxation energy is its energy at the other's structure above its own minimum. Its phonon energy is from the cell's curvature along Q about that minimum, and its Huang–Rhys factor counts the phonons in its relaxation. A barrier on the curves is the least classical energy at which the two states meet, with the carrier at its band's edge. Tunnelling or a crossing off the line can make a real activation energy far lower, and a repulsive centre's field adds to it. Marcus's is (released − λ)²/4λ, for the mean relaxation energy λ, where the two are within twofold. A capture is inverted if it releases more than the final charge's relaxation energy. Light's energies are vertical ones, between the level and that band's edge. They're given where they lie in the gap and both charges keep the carrier on the defect, and don't show that it glows. A width is at half height, for a Gaussian. It takes one vibration along the line for all those in the cell, and so is narrower than they would give wherever soft and stiff ones both take part. A cross-section is for direct capture by many phonons alone, into one final structure, and is the coefficient over √(3kT/m), with the density-of-states mass. It leaves out capture through excited or hydrogen-like states, other vibrations, Auger capture and light, so a real one can be far larger. The carrier is taken to be in its band, though many oxides trap holes by themselves. A host's atom between the sites, with an empty site beside it, has sometimes just swung aside by about 1 Å, with its bonds whole. A small v is a vacancy.", "notes_with_values_in_HSE06_unless_they_name_another_method": ["Some of these results are doubtful; see the notes after them."], "band_gap_eV": {"HSE06": 5.59, "DD-r²SCAN": 6.65, "HISS": 6.62, "r²SCAN": 4.91}, "level_above_valence_band_eV": {"HSE06": 1.65, "DD-r²SCAN": 2.23, "HISS": 2.16, "r²SCAN": 1.16}, "distance_between_the_minima_u½Å": {"HSE06": 1.87, "DD-r²SCAN": 1.88, "HISS": 1.85, "r²SCAN": 1.79}, "longest_move_of_an_atom_Å": {"HSE06": 0.2, "DD-r²SCAN": 0.2, "HISS": 0.19, "r²SCAN": 0.19}, "part_of_each_relaxation_energy_from_ions_beyond_the_cell_eV": 0.2, "states": [{"charge": 0, "net_spin_μB": 0, "structure_in_HSE06": "One K lies on a 4-fold site of Al, with 5 N at 2.30 to 3.00 Å.", "relaxation_energy_eV": {"HSE06": 0.76, "DD-r²SCAN": 0.91, "HISS": 0.95, "r²SCAN": 0.52}, "phonon_energy_meV": {"HSE06": 39, "DD-r²SCAN": 40, "HISS": 42, "r²SCAN": 36}, "Huang_Rhys_factor": {"HSE06": 16.0, "DD-r²SCAN": 19.0, "HISS": 20.0, "r²SCAN": 11.0}}, {"charge": -1, "net_spin_μB": 1, "structure_in_HSE06": "One K lies on a 4-fold site of Al, with 5 N at 2.28 to 3.10 Å.", "relaxation_energy_eV": {"DD-r²SCAN": 0.92, "HISS": 0.97}, "phonon_energy_meV": {"HSE06": 41, "DD-r²SCAN": 43, "HISS": 45, "r²SCAN": 38}, "Huang_Rhys_factor": {"HSE06": 16.0, "DD-r²SCAN": 19.0, "HISS": 19.0, "r²SCAN": 11.0}}], "electron_capture": {"reaction": "K_Al(0) + e⁻ → K_Al(-1)", "centre": "neutral", "energy_released_eV": {"HSE06": 3.95, "DD-r²SCAN": 4.42, "HISS": 4.46, "r²SCAN": 3.75}, "barrier_rests_on_an_extended_curve_in": "HSE06, DD-r²SCAN, HISS and r²SCAN", "barrier_on_the_curves_eV": {"HSE06": "over 2.5", "DD-r²SCAN": "over 2.5", "HISS": "over 2.5", "r²SCAN": "over 2.5"}, "Marcus's_barrier_eV": {"HSE06": "over 2.5", "DD-r²SCAN": "over 2.5", "HISS": "over 2.5", "r²SCAN": "over 2.5"}, "emitted_light_eV": {"HSE06": 3.17, "DD-r²SCAN": 3.5, "HISS": 3.49, "r²SCAN": 3.19}, "its_width_at_0_K_eV": {"DD-r²SCAN": 0.52, "HISS": 0.55}, "absorbed_light_that_frees_the_carrier_eV": {"HSE06": 4.71, "DD-r²SCAN": 5.33, "HISS": 5.41, "r²SCAN": 4.27}, "doubts_on_the_cross_section": "In HSE06 the capture releases over three times its relaxation energy, where one vibration gives far too little, and other routes usually take over. The coupling was taken at a minimum beyond the stretch over which the curves follow one orbital, so it may be another orbital's.", "direct_multiphonon_cross_section_at_300_K_cm²": {"HSE06": "under 1e-24", "DD-r²SCAN": "under 1e-24", "HISS": "under 1e-24", "r²SCAN": "under 1e-24"}, "in_HSE06": {"coupling_eV_per_u½Å": 0.019, "coupling_taken_at": "K_Al(-1)", "Sommerfeld_factor_at_300_K": 1.0}}, "hole_capture": {"reaction": "K_Al(-1) + h⁺ → K_Al(0)", "centre": "attractive", "energy_released_eV": {"HSE06": 1.65, "DD-r²SCAN": 2.23, "HISS": 2.16, "r²SCAN": 1.16}, "barrier_rests_on_an_extended_curve_in": "HSE06, DD-r²SCAN, HISS and r²SCAN", "Marcus's_barrier_eV": {"HSE06": 0.25, "DD-r²SCAN": 0.47, "HISS": 0.37, "r²SCAN": 0.17}, "emitted_light_eV": {"HSE06": 0.88, "DD-r²SCAN": 1.32, "HISS": 1.2, "r²SCAN": 0.63}, "its_width_at_0_K_eV": {"DD-r²SCAN": 0.52, "HISS": 0.55, "r²SCAN": 0.38}, "absorbed_light_that_frees_the_carrier_eV": {"HSE06": 2.43, "DD-r²SCAN": 3.15, "HISS": 3.13, "r²SCAN": 1.72}, "doubts_on_the_cross_section": "The coupling was taken at a minimum beyond the stretch over which the curves follow one orbital, so it may be another orbital's. With the coupling at K_Al(-1) instead, HSE06 gives 4.9e-17 cm², though that coupling may be another orbital's. An attractive centre often captures much faster through its hydrogen-like states.", "direct_multiphonon_cross_section_at_300_K_cm²": {"HSE06": 7.5e-16, "DD-r²SCAN": 3.9e-18, "HISS": 2.9e-17, "r²SCAN": 8.6e-16}, "its_range_among_the_hybrids_in_decades": 2.3, "in_HSE06": {"coupling_eV_per_u½Å": 0.021, "coupling_taken_at": "K_Al(0)", "Sommerfeld_factor_at_300_K": 16.0, "coefficient_at_300_K_cm³_per_s": 7e-09, "cross_section_cm²": {"150 K": 8.1e-16, "450 K": 9.9e-16}, "its_activation_energy_near_300_K_eV": 0.01}}, "agreement_between_methods": {"the_level_lies": {"in the gap's lower half": "HSE06, DD-r²SCAN, HISS and r²SCAN"}, "the_lower_barrier_on_the_curves_is": {"the hole's": "HSE06, DD-r²SCAN, HISS and r²SCAN"}, "the_electron's_capture_is": {"inverted": "HSE06, DD-r²SCAN, HISS and r²SCAN"}, "the_hole's_capture_is": {"inverted": "HSE06, DD-r²SCAN, HISS and r²SCAN"}, "range_of_λ_among_the_hybrids_as_percent_of_its_mean": 22}, "atoms_in_HSE06": {"orbital_that_takes_the_carrier": "By Löwdin's projections at x = 0.5 and one k-point, which can make like atoms differ, it has 72% on N2 (mostly p), and 3% on the half of the atoms that is furthest from the defect.", "bonds_and_near_distances_that_change_most_Å_from_0_to_-1": ["N4–Al4 2.489 → 2.327", "Al2–N2 1.911 → 1.807", "N5–K1 3.001 → 3.098", "Al1–N2 1.886 → 1.798", "Al3–N2 1.882 → 1.798", "N2–K1 2.305 → 2.367"], "columns": "atom | place at x = 0, in Å from the defect's middle | move to x = 1, in Å | moments at x = 0 and 1, in μB | Bader charges likewise", "nearest_atoms": ["K1 | 0.00 0.00 0.00 | 0.00 0.17 0.09 | 0.00 0.07 | 0.73 0.71", "N1 | -1.80 1.24 -0.73 | -0.03 0.01 -0.02 | 0.69 0.68 | -1.76 -1.76", "N2 | 0.16 -2.18 -0.73 | 0.00 0.12 0.05 | -0.69 0.01 | -1.76 -2.40", "N3 | 1.96 1.15 -0.66 | 0.04 0.02 -0.02 | 0.00 0.01 | -2.39 -2.39", "N4 | 0.15 0.10 2.40 | 0.00 0.00 0.10 | 0.00 0.01 | -2.41 -2.42", "N5 | 0.14 0.09 -3.00 | 0.00 0.01 -0.01 | 0.00 0.01 | -2.47 -2.47", "Al1 | -1.47 -2.70 0.06 | 0.09 0.04 -0.04 | -0.02 0.00 | 2.48 2.48", "Al2 | 0.16 -1.76 -2.60 | 0.00 0.00 0.13 | -0.03 0.00 | 2.48 2.48", "Al3 | 1.80 -2.68 0.06 | -0.09 0.03 -0.04 | -0.03 0.00 | 2.48 2.48", "Al4 | 0.16 0.10 4.89 | 0.00 -0.01 -0.06 | 0.00 0.00 | 2.49 2.49"]}, "curves_in_HSE06": {"columns": "x | Q in u½Å | the cell's energy in eV above its own minimum, of K_Al(0) | of K_Al(-1). Brackets mark a point that the curve leaves out, as one charge's electrons are changing their state there or before it, and a dash one that wasn't obtained.", "points": ["-2.11 | -3.94 | 2.586 | (3.512)", "-1.52 | -2.85 | 1.389 | (2.239)", "-0.98 | -1.84 | 0.593 | (1.383)", "-0.47 | -0.88 | 0.137 | (0.871)", "0.00 | 0.00 | 0.000 | (0.581)", "0.25 | 0.47 | 0.040 | 0.366", "0.50 | 0.94 | 0.158 | 0.170", "0.75 | 1.40 | 0.352 | 0.043", "1.00 | 1.87 | (0.565) | 0.000", "1.45 | 2.71 | (0.805) | 0.149", "1.90 | 3.55 | – | 0.610", "2.35 | 4.39 | – | 1.409", "2.81 | 5.26 | – | 2.610"]}, "host_crystal": {"primitive_cell_Å": ["3.1071 0.0000 0.0000", "-1.5536 2.6908 0.0000", "0.0000 0.0000 4.9789"], "supercell_matrix": [[-4, 0, 0], [1, -2, 2], [2, 5, 0]], "nearest_image_Å": 12.4, "means_over_directions_in_r²SCAN": {"optical_permittivity": 4.24, "static_permittivity": 8.23, "mean_longitudinal_optical_phonon_meV": 113}, "masses_of_one_band_and_valley_in_HSE06": {"electron": {"density_of_states": 0.3, "harmonic_mean": 0.3}, "hole": {"density_of_states": 1.6, "harmonic_mean": 0.64}}}, "notes_on_the_results": {"notes_with_values_in_HSE06_unless_they_name_another_method": ["In the search for starts K_Al(0) had another spin within 0.1 eV, so its spin is undecided.", "In r²SCAN the search's lowest K_Al(0) had a net spin of 2 μB, but that method's values here are at HSE06's spin.", "K_Al(0) has opposed moments, and may be a broken-symmetry stand-in for its true spin state.", "In HSE06, DD-r²SCAN, HISS and r²SCAN K_Al(-1) changes its electronic state on the way to the conduction band, probably as its remaining hole hops to the carrier's atom. Its curve is extended from before that change.", "In HSE06 the carrier changes its orbital on the defect between the minima. The curves keep to one orbital, so barriers beyond that change are less sure."]}, "run_times": ["HSE06 relaxation and search for lower electronic states in our DFT code, 3 runs (160 atoms): 19 to 26 s each on one H100.", "HSE06 in our DFT code: both charges' relaxations, the points of both curves, and the searches for lower electronic states (160 atoms): 131 s on one H100.", "HSE06 relaxation of the perfect supercell, and band edges in the primitive cell, in our DFT code (160 atoms): 16 s on one H200.", "HSE06 electron–phonon couplings with the band edges in our DFT code (160 atoms): 99 s on one H100.", "DD-r²SCAN in our DFT code: both charges' relaxations, the points of both curves, and the searches for lower electronic states (160 atoms): 171 s on one H100.", "DD-r²SCAN relaxation of the perfect supercell, and band edges in the primitive cell, in our DFT code (160 atoms): 17 s on one H200.", "HISS in our DFT code: both charges' relaxations, the points of both curves, and the searches for lower electronic states (160 atoms): 190 s on one H100.", "HISS relaxation of the perfect supercell, and band edges in the primitive cell, in our DFT code (160 atoms): 34 s on one H200.", "r²SCAN in our DFT code: both charges' relaxations, the points of both curves, and the searches for lower electronic states (160 atoms): 394 s on 32 vCPUs (AMD EPYC).", "r²SCAN relaxation of the perfect supercell, and band edges in the primitive cell, in our DFT code (160 atoms): 12 s on one H200."]}